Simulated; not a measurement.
{"formula": "C21H15ClO", "space_group": "Cc", "property": "relaxed structure and formation energy", "method": {"name": "r²SCAN+rVV10", "program": "dft", "known_error": "On molecular and organic crystals with hydrogen in our tests, none with a Hubbard U, it put 14 formation energies 0.1 eV per atom below their measured enthalpies, and made volumes 5% too small, on average. Its competing phases and elements may have used any of our builds. Put on one zero, their energies agreed within 0.13 meV per atom in nine of ten, but about one magnetic run in fifty ended in another state."}, "notes": ["The hull is built from a list of measured and predicted phases of these elements, in the same method. Most of those were relaxed by a learned potential and then loosely by DFT, which in a few left the potential's cell as it was.", "The formation energy leaves out zero-point energy, which matters with so much hydrogen.", "The cohesive energy is relative to free atoms, and not to free molecules.", "An organic compound can lie far above the hull and still keep, since its bonds change only over high barriers.", "The groups are judged by their atoms' distances, and leave out bonds to metals.", "A label such as C1 counts that element's sites, in the structure's order.", "The formation energy is relative to graphite, H₂ molecules, O₂ molecules and Cl₂ molecules.", "Our list of phases has no other structure of this formula, so none was compared.", "In a crystal of molecules, the gap in r²SCAN+rVV10 was typically 35 to 45% narrower than by G₀W₀ in our tests."], "structure": {"cell": {"a": 36.501, "b": 6.982, "c": 5.894, "beta": 92.64}, "sites": [["C", "4a", 0, 0.1625, 0], ["C", "4a", 0.0137, 0.334, 0.5881], ["C", "4a", 0.0354, 0.1679, 0.9238], ["C", "4a", 0.0431, 0.2515, 0.7148], ["C", "4a", 0.0806, 0.2524, 0.6304], ["C", "4a", 0.0876, 0.326, 0.4153], ["C", "4a", 0.1108, 0.1798, 0.7605], ["C", "4a", 0.1226, 0.3291, 0.336], ["C", "4a", 0.1459, 0.1842, 0.6823], ["C", "4a", 0.1527, 0.2591, 0.4672], ["C", "4a", 0.1885, 0.2599, 0.3709], ["C", "4a", 0.2209, 0.2166, 0.4763], ["C", "4a", 0.2544, 0.2141, 0.3462], ["C", "4a", 0.2904, 0.2287, 0.4735], ["C", "4a", 0.2936, 0.307, 0.6914], ["C", "4a", 0.322, 0.1721, 0.3667], ["C", "4a", 0.3278, 0.332, 0.7998], ["C", "4a", 0.3564, 0.193, 0.4742], ["C", "4a", 0.3588, 0.2745, 0.6902], ["C", "4a", 0.4711, 0.2588, 0.3693], ["C", "4a", 0.4783, 0.1711, 0.1644], ["H", "4a", 0.0179, 0.4043, 0.4279], ["H", "4a", 0.0572, 0.1034, 0.0287], ["H", "4a", 0.0654, 0.3816, 0.3065], ["H", "4a", 0.107, 0.1182, 0.9262], ["H", "4a", 0.1271, 0.3874, 0.1689], ["H", "4a", 0.1683, 0.1258, 0.7882], ["H", "4a", 0.189, 0.299, 0.1921], ["H", "4a", 0.2233, 0.1825, 0.6559], ["H", "4a", 0.2696, 0.3507, 0.7793], ["H", "4a", 0.3192, 0.1107, 0.198], ["H", "4a", 0.3303, 0.395, 0.9675], ["H", "4a", 0.3809, 0.1473, 0.3925], ["H", "4a", 0.4435, 0.2655, 0.4281], ["H", "4a", 0.4563, 0.1047, 0.0626], ["H", "4a", 0.495, 0.4046, 0.6614], ["O", "4a", 0.2531, 0.2027, 0.1376], ["Cl", "4a", 0.4014, 0.3043, 0.8287]], "relaxed_in": "r²SCAN+rVV10", "before_relaxation": {"source": "a measured one from the Crystallography Open Database", "space_group": "Cc", "cell": {"a": 36.723, "b": 7.303, "c": 6.017, "beta": 93.06}, "sites": [["C", "4a", 0, 0.1624, 0], ["C", "4a", 0.0133, 0.3331, 0.6129], ["C", "4a", 0.035, 0.1678, 0.9314], ["C", "4a", 0.0425, 0.2508, 0.7299], ["C", "4a", 0.08, 0.255, 0.6482], ["C", "4a", 0.0868, 0.3263, 0.4414], ["C", "4a", 0.11, 0.1795, 0.7715], ["C", "4a", 0.1216, 0.3288, 0.3624], ["C", "4a", 0.1444, 0.1833, 0.6934], ["C", "4a", 0.1513, 0.2589, 0.4861], ["C", "4a", 0.187, 0.2602, 0.3974], ["C", "4a", 0.2188, 0.2166, 0.4916], ["C", "4a", 0.2528, 0.2158, 0.3711], ["C", "4a", 0.2884, 0.2324, 0.493], ["C", "4a", 0.2921, 0.3051, 0.7059], ["C", "4a", 0.3199, 0.1763, 0.3904], ["C", "4a", 0.3263, 0.3273, 0.8118], ["C", "4a", 0.3535, 0.1953, 0.4977], ["C", "4a", 0.356, 0.2744, 0.7093], ["C", "4a", 0.4716, 0.2598, 0.3818], ["C", "4a", 0.4785, 0.1692, 0.1845], ["H", "4a", 0.0174, 0.3924, 0.4799], ["H", "4a", 0.0538, 0.1159, 0.0196], ["H", "4a", 0.0675, 0.3739, 0.3529], ["H", "4a", 0.1064, 0.1259, 0.9089], ["H", "4a", 0.125, 0.3787, 0.2229], ["H", "4a", 0.1637, 0.1344, 0.7806], ["H", "4a", 0.1875, 0.298, 0.25], ["H", "4a", 0.22, 0.1847, 0.6414], ["H", "4a", 0.2714, 0.3394, 0.7784], ["H", "4a", 0.3178, 0.1258, 0.2484], ["H", "4a", 0.3286, 0.3785, 0.9534], ["H", "4a", 0.3743, 0.1561, 0.4307], ["H", "4a", 0.4481, 0.2666, 0.4311], ["H", "4a", 0.4597, 0.1111, 0.1024], ["H", "4a", 0.4955, 0.3969, 0.6326], ["O", "4a", 0.2513, 0.2067, 0.1663], ["Cl", "4a", 0.3989, 0.2982, 0.8432]]}}, "values": {"formation_energy_eV_per_atom": -0.035, "energy_above_hull_meV_per_atom": 194, "cohesive_energy_eV_per_atom": 5.33, "band_gap_eV": 2.27, "gap_is_direct": false, "least_direct_gap_eV": 2.31, "density_g_per_cm3": 1.41, "volume_Å3_per_atom": 9.87, "magnetic_order": "none", "covalent_groups_of_non_metals_per_formula_unit": {"C21H15ClO": 1}, "dimensions_of_bonding": 0, "is_polar": true, "nearest_neighbours_Å": {"C–H": 1.08, "C–O": 1.23, "C–C": 1.35, "C–Cl": 1.74}, "neighbours": {"C1, C2, C3, C6, C7, C8, C9, C11, C12, C15, C16, C17, C18, C20 and C21": "1 H at 1.08 to 1.09 Å and 2 C at 1.35 to 1.47 Å (C–C–C 119 to 127°)", "C4, C5, C10 and C14": "3 C at 1.40 to 1.49 Å", "C13": "1 O at 1.23 Å and 2 C at 1.47 and 1.49 Å", "C19": "2 C at 1.39 Å (122° apart) and 1 Cl at 1.74 Å", "H1, H2, H3, H4, H5, H6, H7, H8, H9, H10, H11, H12, H13, H14 and H15": "1 C at 1.08 to 1.09 Å", "O": "1 C at 1.23 Å", "Cl": "1 C at 1.74 Å"}, "lowest_mixture_of_other_formulas": [{"formula": "C", "share_of_atoms": 0.474}, {"formula": "CH4", "space_group": "I-43m", "share_of_atoms": 0.395, "formation_energy_eV_per_atom": -0.258, "structure_is_from": "the Materials Project"}, {"formula": "(H3O)Cl", "space_group": "R3m", "share_of_atoms": 0.132, "formation_energy_eV_per_atom": -0.969, "structure_is_from": "the Materials Project"}], "energy_above_that_mixture_meV_per_atom": 194}, "measured": ["Measured at 296 K: a = 36.723 Å, b = 7.303 Å, c = 6.017 Å and β = 93.06° (Fischer et al., Acta Crystallographica E, 2007; COD 2212479). The relaxed volume is 6.9% smaller. In the measured cell, the relaxed fractional coordinates put every atom but H within 0.12 Å of its measured place, and every H within 0.30 Å. A measured place of H is often rough, above all where it was found with X-rays, which hardly see H and put it too near the atom that it is bonded to."], "notes_on_the_results": {"notes": ["DFT reaches this structure both by itself and after a learned potential has taken the relaxation's first steps. No distortion of lower symmetry was looked for, except any that an order of spins or orbitals brings, so the crystal may be unstable against one.", "Its volume ends 7% smaller than in the measured structure from which it began. The calculation leaves out thermal and zero-point expansion.", "The strongest bonds, judged by their lengths, form separate C₂₁H₁₅OCl groups, and the shortest contact between those is H–H at 2.43 Å. Between atoms other than H it is C–O at 3.16 Å.", "No moments survive from a start with parallel spins.", "The band gap is indirect, from a point near k = (0.67, 0.22, −0.39) to the zone-boundary point k = (1, 0, 0). The least direct gap lies at the zone-boundary point k = (1, 0, 0). Here k is in the reciprocal axes of the conventional cell."]}, "run_times": {"relaxation_and_ground_state": ["The learned potential PET-MAD, first guess at the structure, which DFT may not use (76 atoms): 54 s on 4 vCPUs (AMD EPYC).", "r²SCAN+rVV10 single point, 2 runs (76 atoms, spin-polarised): 22 s (12 k-points) and 30 s (20 k-points) on 16 vCPUs (AMD EPYC).", "r²SCAN+rVV10 relaxation, 4 runs (76 atoms): from 24 s (20 k-points, 2 steps) to 47 s (12 k-points, 12 steps) on 16 vCPUs, summing to 2.4 min.", "r²SCAN+rVV10 single point with band energies, 2 runs (76 atoms, 20 k-points): 27 s (bands at 35 k-points) and 32 s (bands at 27 k-points) on 16 vCPUs (AMD EPYC).", "Together these used 71 vCPU-minutes."]}}